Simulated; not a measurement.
{"series": "The ions of LaEt₃₋ₙ(NH2)ₙ, in the gas", "what_changes": "the number of Et ligands that NH2 replaces, n", "about": "These values are gathered from the members' own records, and the series may have further members that aren't given here. A pair of members is compared in the methods that have both. The methods disagree on it if two put it in opposite orders, each by more than any stated margin, and it's otherwise too close to tell if one is within that margin. Signs are counted likewise. A percentage is null where the mean size is within the margin. Agreement between methods doesn't show that they're right.", "quantities": [{"quantity": "the vertical ionisation energy, in eV", "methods_and_checks": ["Single points in PySCF, in a triple-zeta basis with diffuse functions (quadruple zeta for CCSD(T)), on ωB97X-D3(BJ) structures, with a shared spin–orbit shift and, unless the value is vertical, zero-point energy. A member may never have been made. The check that follows covers only the members that are marked as within it. On 24 measured vertical ionisation energies of transition metals' compounds (d⁰ and d¹⁰ halides and oxides, metallocenes and two carbonyls), ωB97M-V is off by a mean of 0.22 eV (2.3%), which passes the limit of 5% that was set beforehand, as do its trends."], "members": [{"member": "LaEt3", "note": "LaEt3 has 3 further La–C contacts at a bonding distance (2.90 Å) and 3 further La–H contacts at a bonding distance (2.45 Å).", "ωB97M-V": 7.49, "PBE0-D3(BJ)": 7.16, "r²SCAN-D4": 6.94, "B2GP-PLYP-D3(BJ)": 7.38, "CCSD(T)": 7.45}, {"member": "LaEt2(NH2)", "note": "LaEt2(NH2) has 2 further La–C contacts at a bonding distance (2.91 Å) and 2 further La–H contacts at a bonding distance (2.51 Å).", "ωB97M-V": 7.57, "PBE0-D3(BJ)": 7.24, "r²SCAN-D4": 7.05, "B2GP-PLYP-D3(BJ)": 7.46, "CCSD(T)": 7.54}, {"member": "La(NH2)3", "ωB97M-V": 8.41, "PBE0-D3(BJ)": 7.75, "r²SCAN-D4": 7.42, "B2GP-PLYP-D3(BJ)": 8.11, "CCSD(T)": 8.34}], "agreement": {"margin": 0.05, "all methods": {"on_each_member's_sign": {"agree": 3, "disagree": 0}, "on_each_pair's_order": {"agree": 3, "disagree": 0}}, "PBE0-D3(BJ) against ωB97M-V": {"on_each_member's_sign": {"agree": 3, "disagree": 0}, "on_each_pair's_order": {"agree": 3, "disagree": 0}, "mean_difference": -0.44, "mean_absolute_difference_as_percent_of_the_mean_size": 5.6, "mean_absolute_difference_in_changes_between_members_as_percent_of_their_mean_size": 35.9}, "r²SCAN-D4 against ωB97M-V": {"on_each_member's_sign": {"agree": 3, "disagree": 0}, "on_each_pair's_order": {"agree": 3, "disagree": 0}, "mean_difference": -0.687, "mean_absolute_difference_as_percent_of_the_mean_size": 8.8, "mean_absolute_difference_in_changes_between_members_as_percent_of_their_mean_size": 51.1}, "B2GP-PLYP-D3(BJ) against ωB97M-V": {"on_each_member's_sign": {"agree": 3, "disagree": 0}, "on_each_pair's_order": {"agree": 3, "disagree": 0}, "mean_difference": -0.173, "mean_absolute_difference_as_percent_of_the_mean_size": 2.2, "mean_absolute_difference_in_changes_between_members_as_percent_of_their_mean_size": 20.7}, "CCSD(T) against ωB97M-V": {"on_each_member's_sign": {"agree": 3, "disagree": 0}, "on_each_pair's_order": {"agree": 3, "disagree": 0}, "mean_difference": -0.0467, "mean_absolute_difference_as_percent_of_the_mean_size": 0.6, "mean_absolute_difference_in_changes_between_members_as_percent_of_their_mean_size": 4.3}}}, {"quantity": "the adiabatic ionisation energy, in eV", "methods_and_checks": ["Single points in PySCF, in a triple-zeta basis with diffuse functions (quadruple zeta for CCSD(T)), on ωB97X-D3(BJ) structures, with a shared spin–orbit shift and, unless the value is vertical, zero-point energy. A member may never have been made. Each ion has the lowest form that any start reached. Other isomers weren't searched for, and may lie lower. The check that follows covers only the members that are marked as within it. On 23 measured adiabatic ionisation energies of transition metals' compounds (small oxides, carbonyls, Cp compounds and three monofluorides), ωB97M-V is off by a mean of 0.22 eV (2.9%), which passes the limit of 5% that was set beforehand, as do its trends."], "members": [{"member": "LaEt3", "note": "LaEt3 has 3 further La–C contacts at a bonding distance (2.90 Å) and 3 further La–H contacts at a bonding distance (2.45 Å).", "ωB97M-V": 6.61, "PBE0-D3(BJ)": 6.49, "r²SCAN-D4": 6.4, "B2GP-PLYP-D3(BJ)": 6.52, "CCSD(T)": 6.61}, {"member": "LaEt2(NH2)", "note": "LaEt2(NH2) has 2 further La–C contacts at a bonding distance (2.91 Å) and 2 further La–H contacts at a bonding distance (2.51 Å).", "ωB97M-V": 6.55, "PBE0-D3(BJ)": 6.43, "r²SCAN-D4": 6.3, "B2GP-PLYP-D3(BJ)": 6.47, "CCSD(T)": 6.56}, {"member": "La(NH2)3", "ωB97M-V": 7.63, "PBE0-D3(BJ)": 7.38, "r²SCAN-D4": 7.22, "B2GP-PLYP-D3(BJ)": 7.59, "CCSD(T)": 7.67}], "agreement": {"margin": 0.05, "all methods": {"on_each_member's_sign": {"agree": 3, "disagree": 0}, "on_each_pair's_order": {"agree": 2, "disagree": 0, "too_close_to_tell": 1}}, "PBE0-D3(BJ) against ωB97M-V": {"on_each_member's_sign": {"agree": 3, "disagree": 0}, "on_each_pair's_order": {"agree": 3, "disagree": 0}, "mean_difference": -0.163, "mean_absolute_difference_as_percent_of_the_mean_size": 2.4, "mean_absolute_difference_in_changes_between_members_as_percent_of_their_mean_size": 12.0}, "r²SCAN-D4 against ωB97M-V": {"on_each_member's_sign": {"agree": 3, "disagree": 0}, "on_each_pair's_order": {"agree": 3, "disagree": 0}, "mean_difference": -0.29, "mean_absolute_difference_as_percent_of_the_mean_size": 4.2, "mean_absolute_difference_in_changes_between_members_as_percent_of_their_mean_size": 18.5}, "B2GP-PLYP-D3(BJ) against ωB97M-V": {"on_each_member's_sign": {"agree": 3, "disagree": 0}, "on_each_pair's_order": {"agree": 2, "disagree": 0, "too_close_to_tell": 1}, "mean_difference": -0.07, "mean_absolute_difference_as_percent_of_the_mean_size": 1.0, "mean_absolute_difference_in_changes_between_members_as_percent_of_their_mean_size": 4.6}, "CCSD(T) against ωB97M-V": {"on_each_member's_sign": {"agree": 3, "disagree": 0}, "on_each_pair's_order": {"agree": 2, "disagree": 0, "too_close_to_tell": 1}, "mean_difference": 0.0167, "mean_absolute_difference_as_percent_of_the_mean_size": 0.2, "mean_absolute_difference_in_changes_between_members_as_percent_of_their_mean_size": 3.7}}}, {"quantity": "the adiabatic electron affinity, in eV", "methods_and_checks": ["Single points in PySCF, in a triple-zeta basis with diffuse functions (quadruple zeta for CCSD(T)), on ωB97X-D3(BJ) structures, with a shared spin–orbit shift and, unless the value is vertical, zero-point energy. A member may never have been made. Each ion has the lowest form that any start reached. Other isomers weren't searched for, and may lie lower. The check that follows covers only the members that are marked as within it. On 36 measured adiabatic electron affinities of transition metals' compounds (mostly oxides and carbonyls, with only two halides), ωB97M-V is off by a mean of 0.20 eV (9.8%), which passes the limit of 12% that was set beforehand, as do its trends."], "members": [{"member": "LaEt3", "note": "LaEt3 has 3 further La–C contacts at a bonding distance (2.90 Å) and 3 further La–H contacts at a bonding distance (2.45 Å).", "ωB97M-V": 0.08, "PBE0-D3(BJ)": 0.18, "r²SCAN-D4": 0.19, "B2GP-PLYP-D3(BJ)": 0.18, "CCSD(T)": 0.27}, {"member": "LaEt2(NH2)", "note": "LaEt2(NH2) has 2 further La–C contacts at a bonding distance (2.91 Å) and 2 further La–H contacts at a bonding distance (2.51 Å).", "ωB97M-V": 0.18, "PBE0-D3(BJ)": 0.31, "r²SCAN-D4": 0.33, "B2GP-PLYP-D3(BJ)": 0.3, "CCSD(T)": 0.38}, {"member": "La(NH2)3", "ωB97M-V": 0.13, "PBE0-D3(BJ)": 0.27, "r²SCAN-D4": 0.28, "B2GP-PLYP-D3(BJ)": 0.26, "CCSD(T)": 0.32}], "agreement": {"margin": 0.05, "all methods": {"on_each_member's_sign": {"agree": 3, "disagree": 0}, "on_each_pair's_order": {"agree": 1, "disagree": 0, "too_close_to_tell": 2}}, "PBE0-D3(BJ) against ωB97M-V": {"on_each_member's_sign": {"agree": 3, "disagree": 0}, "on_each_pair's_order": {"agree": 1, "disagree": 0, "too_close_to_tell": 2}, "mean_difference": 0.123, "mean_absolute_difference_as_percent_of_the_mean_size": 94.9, "mean_absolute_difference_in_changes_between_members_as_percent_of_their_mean_size": 40.0}, "r²SCAN-D4 against ωB97M-V": {"on_each_member's_sign": {"agree": 3, "disagree": 0}, "on_each_pair's_order": {"agree": 1, "disagree": 0, "too_close_to_tell": 2}, "mean_difference": 0.137, "mean_absolute_difference_as_percent_of_the_mean_size": 105.1, "mean_absolute_difference_in_changes_between_members_as_percent_of_their_mean_size": 40.0}, "B2GP-PLYP-D3(BJ) against ωB97M-V": {"on_each_member's_sign": {"agree": 3, "disagree": 0}, "on_each_pair's_order": {"agree": 1, "disagree": 0, "too_close_to_tell": 2}, "mean_difference": 0.117, "mean_absolute_difference_as_percent_of_the_mean_size": 89.7, "mean_absolute_difference_in_changes_between_members_as_percent_of_their_mean_size": 30.0}, "CCSD(T) against ωB97M-V": {"on_each_member's_sign": {"agree": 3, "disagree": 0}, "on_each_pair's_order": {"agree": 1, "disagree": 0, "too_close_to_tell": 2}, "mean_difference": 0.193, "mean_absolute_difference_as_percent_of_the_mean_size": 148.7, "mean_absolute_difference_in_changes_between_members_as_percent_of_their_mean_size": 10.0}}}, {"quantity": "the peak of the total cross section for ionisation by electrons, in Å²", "methods_and_checks": ["The binary-encounter-Bethe (BEB) model, on PySCF's Hartree–Fock orbitals with its threshold moved to DFT's ionisation energy, or on G₀W₀'s levels from ωB97X-D3(BJ). Both have core potentials beyond Ne. On 1 measured peak cross section of a transition metal's compound, BEB on Hartree–Fock's levels is off by 0.30 Å² (2.0%), but that is too few to judge."], "members": [{"member": "LaEt3", "note": "LaEt3 has 3 further La–C contacts at a bonding distance (2.90 Å) and 3 further La–H contacts at a bonding distance (2.45 Å).", "BEB on Hartree–Fock's levels": 24.0, "BEB on G₀W₀'s levels": 26.7}, {"member": "LaEt2(NH2)", "note": "LaEt2(NH2) has 2 further La–C contacts at a bonding distance (2.91 Å) and 2 further La–H contacts at a bonding distance (2.51 Å).", "BEB on Hartree–Fock's levels": 20.3, "BEB on G₀W₀'s levels": 23.0}, {"member": "La(NH2)3", "BEB on Hartree–Fock's levels": 13.8, "BEB on G₀W₀'s levels": 15.7}], "agreement": {"BEB on G₀W₀'s levels against BEB on Hartree–Fock's levels": {"on_each_member's_sign": {"agree": 3, "disagree": 0}, "on_each_pair's_order": {"agree": 3, "disagree": 0}, "mean_difference": 2.43, "mean_absolute_difference_as_percent_of_the_mean_size": 12.6, "mean_absolute_difference_in_changes_between_members_as_percent_of_their_mean_size": 7.8}}}, {"quantity": "the mean static electronic polarisability, in Å³", "methods_and_checks": ["ωB97M-V without its VV10 term, in PySCF, with all electrons in x2c-TZVPPall and diffuse functions. The polarisability is the electronic part alone, from the dipole in small static fields. The check that follows covers only the members that are marked as within it. On 16 measured polarisabilities (of hydrides, halides, three metallocenes and OsO4), ωB97M-V is off by a mean of 0.31 Å³ (3.6%), which passes the limit of 6% that was set beforehand, as do its trends."], "members": [{"member": "LaEt3", "note": "LaEt3 has 3 further La–C contacts at a bonding distance (2.90 Å) and 3 further La–H contacts at a bonding distance (2.45 Å).", "ωB97M-V": 19.7}, {"member": "LaEt2(NH2)", "note": "LaEt2(NH2) has 2 further La–C contacts at a bonding distance (2.91 Å) and 2 further La–H contacts at a bonding distance (2.51 Å).", "ωB97M-V": 17.1}, {"member": "La(NH2)3", "ωB97M-V": 11.9}]}]}